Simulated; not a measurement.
{"property": "binding energies and charge levels of a defect pair", "host": "litharge-type SnO", "formula": "SnO", "space_group": "P4/nmm", "defect": "F on a site of O next to Na on a site of Sn", "symbol": "F_O–Na_Sn", "method": "The defects' values and the gaps are calculated by DFT, and not measured. The main ones are the hybrid HSE06's, with r²SCAN's beside them where those were obtained. The program is the DFT code, a plane-wave PAW code, at 420 eV, with one mean-value k-point in each supercell. In every functional the cell is held at r²SCAN's lattice, and the host's sites and the distances between them are r²SCAN's. At each charge r²SCAN relaxed many starts in the small cell (sites, bonds made or broken, spins and random moves), and the best of those in the main cell. HSE06 then relaxed the best few at the charges that might be stable, with further starts where a carrier might settle on one atom. Charged cells have Kumagai and Oba's correction (Phys. Rev. B 89, 195205), by our own code, with the static permittivity. Band edges are the perfect crystal's in the same functional, a hybrid's from a coarse mesh plus r²SCAN's change to a fine one, and they aren't shifted to the measured gap. As a check of the size, r²SCAN's lowest structures were relaxed again in the large cell. There is no spin–orbit coupling, dispersion term or vibrational energy. Each run's spin is collinear and fixed. Open shells with no net spin were tried only on dangling bonds in a covalent crystal, or where some moments had turned over by themselves. Holes on separate anions were mostly tried only with parallel spins, so their net spin is undecided.", "known_error": "Against 60 measured levels of pairs, most of them in Si and none a deep one in an oxide, this method's HSE06 missed by 0.09 eV on average and by at most 0.42, so close levels or spins may be in the wrong order, and 14 of the 60 came out metastable or at or beyond a band's edge. Against 18 measured binding energies HSE06 missed by 0.21 eV on average and by at most 0.74, nearly always binding too strongly. Other functionals' values weren't checked against measurements. Levels in wide-gap oxides and nitrides are probably less sure, since they move with the share of exact exchange. The large cell moved about 95% of r²SCAN's levels and bindings by 0.09 eV or less, though it tends to move a layered host's further. Searching 61 defects again, with three times the random moves, found a lower state in HSE06 for 5 of them, by 0.2 to 0.5 eV, and at 7 of 183 stable charges.", "definitions": "The two parts are nearest neighbours of their kinds of site, and an interstitial lies beside its partner or on an atom beside it. A binding energy is the separate parts' energy less the pair's, so it's positive where they attract. At a fixed charge the parts share it in the cheapest way that their counted states allow, which may leave a hole (h⁺) or an electron (e⁻) to the crystal. At a given Fermi level each has its own stable charge, and electrons come and go at that level. A neutral defect is the lowest of its neutral state and its charged ones with their carriers given to the crystal, at the band's edge or self-trapped. Each charge has the lowest sites, shape and spin that were found for it, so a level may join states on unlike sites. Levels are thermodynamic. Stable charges, structures and unlabelled values are HSE06's. A level at or just beyond an edge is of a localised state, and may lie inside the real gap, above all where HSE06's is too narrow. Another functional's values are for the same charges, from its own valence band, and may lie outside its own gap. They're left out where no such state was obtained in it, or its lowest isn't counted. A state isn't counted if a carrier has over 30% of its weight spread on the far half of the atoms, so shallow, hydrogen-like levels are missing, and such a donor or acceptor shows as charged across the gap. Nor is one in which the host breaks down at an extreme charge, by joining its anions with more holes than the parts bring or by further atoms leaving their sites, though most that have a milder charge's shape do count, as do most pairs with v_O at +2. Such states weren't searched in full. A state's energy is its cell's less the perfect cell's, with its electrons exchanged at the valence band's top and no reservoir for its atoms. Its nearest atoms are in Å from its middle. An atom's moment is the spin in its share of the cell, which can be a neighbour's dangling bond's. A small v is a vacancy.", "notes_with_values_in_HSE06_unless_they_name_another_method": [], "band_gap_eV": {"HSE06": 0.61, "r2SCAN": 0.37}, "binding_energies": {"at_fixed_charge": [{"reaction": "F_O(+1) + Na_Sn(-1) → F_O–Na_Sn(0)", "binding_eV": {"HSE06": 0.54, "r2SCAN": 0.55, "r2SCAN_in_the_large_cell": 0.53}}], "by_fermi_level_in_HSE06": [{"fermi_level": "the valence band's top", "reaction": "F_O(+1) + Na_Sn(-1) → F_O–Na_Sn(0)", "binding_eV": {"HSE06": 0.54}}, {"fermi_level": "mid-gap", "reaction": "F_O(+1) + Na_Sn(-1) → F_O–Na_Sn(0)", "binding_eV": {"HSE06": 0.54}}, {"fermi_level": "the conduction band's bottom", "reaction": "F_O(+1) + Na_Sn(-1) → F_O–Na_Sn(0)", "binding_eV": {"HSE06": 0.54}}], "between_neutral_defects_in_HSE06": {"binding_eV": {"HSE06": 1.16}, "with_their_carriers_in_the_crystal": ["F_O(+1)", "Na_Sn(-1)"]}, "further_apart_in_r2SCAN": {"charge": 0, "about": "Some pairings beyond nearest neighbours, on the nearest pair's kinds of site, each relaxed once at its spin, with no search. A negative energy means that it's bound more strongly.", "pairings": [{"sites_apart_Å": 4.24, "energy_above_the_nearest_pair_eV": {"r2SCAN": 0.38}}, {"sites_apart_Å": 4.41, "energy_above_the_nearest_pair_eV": {"r2SCAN": 0.24}}, {"sites_apart_Å": 4.41, "energy_above_the_nearest_pair_eV": {"r2SCAN": 0.25}}, {"sites_apart_Å": 4.41, "energy_above_the_nearest_pair_eV": {"r2SCAN": 0.26}}]}}, "stable_charges_in_HSE06": [0], "charge_transition_levels": [], "parts_alone": {"F_O": {"stable_charges_in_HSE06": [1], "charge_transition_levels": []}, "Na_Sn": {"stable_charges_in_HSE06": [-1], "charge_transition_levels": []}}, "states": [{"method": "HSE06", "charge": 0, "stable_for_fermi_levels_eV": [0.0, 0.61], "net_spin_μB": 0, "structure": "One Na lies on a 4-fold site of Sn, with 1 F at 2.22 Å and 3 O at 2.28 to 2.35 Å. One F lies on a 4-fold site of O, with 1 Na at 2.22 Å, 3 Sn at 2.32 to 2.39 Å and 4 O at 2.62 to 2.78 Å. Those two atoms are 2.22 Å apart.", "energy_eV": {"HSE06": 4299.084}, "of_which_Kumagai_Oba_correction_eV": 0, "nearest_atoms": ["Na -0.98 0.02 -0.52", "F 0.98 -0.02 0.52", "O -2.95 0.04 0.62", "Sn 2.99 0.01 -0.64", "Sn 0.93 -2.03 1.70", "O -0.86 2.07 0.60", "O -0.91 -2.04 0.62", "Sn 0.94 2.06 1.71", "O 2.86 -1.84 0.53", "O 2.82 1.86 0.52"]}], "search": {"charges_tried": [-2, -1, 0, 1], "r2SCAN_relaxations_in_the_small_cell": 165, "r2SCAN_relaxations_in_the_main_cell": 14, "HSE06_relaxations": 1}, "host_crystal": {"lattice": "relaxed in r²SCAN", "primitive_cell_Å": ["3.8076 0.0000 0.0000", "0.0000 3.8076 0.0000", "0.0000 0.0000 4.9395"], "atoms_Å": ["Sn 0.9519 0.9519 1.1471", "Sn 2.8557 2.8557 3.7924", "O 2.8557 0.9519 0.0000", "O 0.9519 2.8557 0.0000"], "static_permittivity_in_r2SCAN_xx_yy_zz": [20.8, 20.8, 11.6], "supercells": {"small": {"atoms": 72, "nearest_image_Å": 11.3}, "main": {"atoms": 120, "nearest_image_Å": 13, "matrix": [[-1, -2, 2], [2, 1, 2], [-2, 3, 0]], "k_point": [0.23, -0.23, -0.25]}, "large": {"atoms": 240, "nearest_image_Å": 17}}}, "run_times": ["search of many r²SCAN relaxations, four at a time, in the small cell, 7 runs (72 atoms): 539 to 1,278 s each on 16 vCPUs (AMD EPYC).", "r²SCAN relaxation, in the main cell, 20 runs: 53 to 199 s each on 8 vCPUs (AMD EPYC, Intel Xeon).", "HSE06 band edges, in the primitive cell (4 atoms): 7 s on 32 vCPUs (AMD EPYC).", "r²SCAN band edges, in the primitive cell, 2 runs (4 atoms): 6 to 8 s each on 32 vCPUs (AMD EPYC).", "HSE06 relaxation, in the main cell, 2 runs: 6 to 7 s each on one H100.", "r²SCAN relaxation, in the large cell, 2 runs: 5 to 6 s each on one H100."]}